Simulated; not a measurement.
{"formula": "HfZr3O8", "space_group": "I-42m", "property": "electronic permittivity and Born charges", "method": {"name": "HSE06 perturbation theory, with the ions held, on the structure from r²SCAN", "program": "dft", "known_error": "In our tests of HSE06 on 19 crystals without moments, the electronic permittivity was typically 2% from the measured one, and at worst 35% too low."}, "notes": ["The indices and the reflectance, at normal incidence, hold well below the gap and above the vibrations, and the polarisability is by Clausius and Mossotti's relation. A single permittivity is a mean over directions, and the single index and the reflectance follow from the mean electronic permittivity. The principal indices are listed lowest first, and the birefringence is their spread.", "Tensors have x along a and y in the plane of a and b, and a Born tensor is that of the atom at its site's listed position, with a row for each direction of the field. An element's sites are numbered in the structure's order.", "The structure's stability wasn't tested in HSE06.", "The values leave out spin–orbit coupling.", "The remaining notes are on the crystal's structure and ground state.", "The gap in r²SCAN is typically 20 to 30% too narrow, by our tests."], "structure": {"cell": {"a": 5.084, "c": 10.444}, "sites": [["Hf", "2a", 0, 0, 0], ["Zr", "2b", 0, 0, 0.5], ["Zr", "4d", 0, 0.5, 0.25], ["O", "8i", 0.2487, 0.2487, 0.098], ["O", "8i", 0.2501, 0.2501, 0.8487]], "relaxed_in": "r²SCAN", "starting_structure": "an ordered model of a disordered alloy, made by putting other elements into a structure from the Materials Project or the Crystallography Open Database and relaxing it with the learned potential PET-OMat"}, "values": {"electronic_permittivity": 4.66, "refractive_index": 2.16, "principal_refractive_indices": [2.089, 2.194, 2.194], "birefringence": 0.105, "reflectance_below_the_gap": 0.135, "electronic_polarisability_Å3_per_formula_unit": 17.7, "electronic_permittivity_tensor": [[4.82, 0, 0], [0, 4.82, 0], [0, 0, 4.36]], "born_charges_e": [{"site": "Hf", "mean": 5.28, "tensor": [[5.51, 0, 0], [0, 5.51, 0], [0, 0, 4.81]]}, {"site": "Zr1", "mean": 5.35, "tensor": [[5.55, 0, 0], [0, 5.55, 0], [0, 0, 4.94]]}, {"site": "Zr2", "mean": 5.36, "tensor": [[5.63, -0.03, 0], [0.03, 5.63, 0], [0, 0, 4.83]]}, {"site": "O1", "mean": -2.65, "tensor": [[-2.77, -0.72, 0.02], [-0.72, -2.77, 0.02], [0.03, 0.03, -2.42]]}, {"site": "O2", "mean": -2.68, "tensor": [[-2.81, 0.76, -0.02], [0.76, -2.81, -0.02], [0, 0, -2.43]]}]}, "ground_state": {"method": "r²SCAN", "program": "dft", "energy_above_hull_meV_per_atom": 32, "magnetic_order": "none"}, "run_times": {"this_property": ["HSE06 single point (12 atoms, 16 k-points): 10 s on 16 vCPUs (AMD EPYC).", "HSE06 DFPT permittivity and Born charges with their ground state, 2 runs (12 atoms): 2.0 min (16 k-points) and 4.5 min (75 k-points) on 16 vCPUs (AMD EPYC).", "Together these used 1.8 vCPU-hours."]}}